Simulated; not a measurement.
{"material": "amorphous Y₀.₆In₀.₄O₁.₅ on 4H-SiC", "family": "amorphous insulators on GaN and silicon carbide", "design": {"channel": "4H-SiC", "host": "Y", "guest": "In", "share": 0.4, "nitrogen": 0}, "what": "band alignment of amorphous Y₀.₆In₀.₄O₁.₅ on 4H-SiC(0001)", "method": "The line-up is the mean of 10 stacks in r²SCAN, and the insulator's edges are the median of 6 vibrating cells in dielectric-dependent PBE0. All were quenched with the learned potential PET-MAD. The channel's edges are HSE06's, with spin–orbit coupling. The code is our DFT code, but for the channel's lattice and spin–orbit shift and the permittivity, which are VASP's. The interfaces are abrupt, with no interlayer. A stack has a gap if r²SCAN gives it over 0.3 eV at its one k-point. The others are averaged in, and the barriers are unsound if they are the majority. The optical permittivity is from r²SCAN in VASP.", "check_against_measurements": {"summary": "Barriers for holes were compared with 18 photoemission values from three groups, mostly of simple oxides on GaN. A change of insulator within one group's values was 0.63 eV off, against 1.03 eV for predicting no change, but among the metal oxides alone it was hardly better than predicting no change. Barriers for electrons failed the same check (1.6 eV off, no better than no change), and oxynitrides, the interface's own dipole and the other properties are unchecked.", "properties": {"barrier for holes": {"bar": "missed, with an error in a change of 0.63 eV, where 0.5 was allowed and predicting no change gives 1.03", "least_change_taken_as_resolved": "0.65 eV"}}, "failed": {"barrier for electrons": "an error in a change of 1.63 eV, against a bar of 0.50 and 1.60 for predicting no change"}}, "known_limit": "Against 12 measured cases on GaN and SiC, ten of this method's conduction edges were within about 0.8 eV, as often high as low. MgO's was about 3 eV too low, and that of an oxide of Al and Ti 1.5 eV too high. So a change in the barrier for electrons between insulators was no better than predicting none.", "caveats": ["By our own rule, a cell is partly crystallised if its cations' strongest Bragg peak is over half a perfect crystal's. Glassy ones have 0.15 to 0.4 of it, and some lie between.", "The hybrid's gaps of these glasses can miss those of real films by about 2 eV either way. Silica's is 9.9 eV against a measured 8.9 (Afanas'ev and Stesmans, 2000), and MgO's barriers on GaN are 2.3 eV for holes and 0.1 for electrons, against a measured 1.2 and 2.8 (Supardan and colleagues, 2019)."], "percent_of_stacks_with_a_gap": 50.0, "channel_gap_ev": 3.137, "values": {"electron_barrier_ev": -1.113, "hole_barrier_ev": 2.202, "insulator_gap_ev": 4.226, "density_g_cm3": 5.618, "optical_permittivity": 3.929}, "standard_errors_of_sampling": {"electron_barrier_ev": 0.145, "hole_barrier_ev": 0.14, "insulator_gap_ev": 0.055, "density_g_cm3": 0.019, "optical_permittivity": 0.019}, "partly_crystallised_but_counted_with_the_rest": {"stacks": "1 of 10", "cells_of_the_glass": "0 of 6"}, "definitions": "The barrier for holes is the channel's valence edge less the insulator's, and that for electrons is the insulator's conduction edge less the channel's. By our own rule, the glass's valence edge passes over one filled level for every 20 anions, which in oxides usually puts it 0.2 to 0.7 eV under the highest, and with nitrogen can put it further. Its conduction edge passes over up to as many empty levels that are spread over fewer than ten atoms.", "run_times": ["r²SCAN and HSE06 on the channel's crystal in our DFT code (8 atoms): 8 s on 16 vCPUs (Intel Xeon).", "melt, quench and vibrations of the glass with PET-MAD, 6 runs (105 atoms): 2,393 to 2,905 s each on 4 vCPUs (AMD EPYC).", "r²SCAN relaxation of the glass in our DFT code, 6 runs (105 atoms): 129 to 949 s each on 16 vCPUs (AMD EPYC, Intel Xeon).", "levels of the glass in our DFT code, once with HSE06 and twice with dielectric-dependent PBE0, 6 runs (105 atoms): 216 to 539 s each on 16 vCPUs (AMD EPYC, Intel Xeon).", "melt and quench of the insulator on the channel with PET-MAD, 10 runs (280 atoms): 913 to 1,660 s each on 16 vCPUs (AMD EPYC, Intel Xeon).", "r²SCAN relaxation of the stack in our DFT code, 10 runs (376 atoms): 301 to 794 s each on 16 vCPUs (Intel Xeon)."]}